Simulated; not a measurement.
{"formula": "KCd(CO3)F", "space_group": "P-6c2", "property": "Seebeck coefficient against doping and temperature", "of": {"carriers": "holes"}, "method": {"name": "Boltzmann equation at a constant relaxation time, on r²SCAN's bands with spin–orbit coupling", "program": "The DFT code and BoltzTraP2 26.3.1", "known_error": "In our only tests with gaps over 1 eV in r²SCAN, on three oxides and TiCoSb, whose gaps reach 2.2 eV, it fell short of all 14 measured coefficients, typically by a third. Our checks add no k-points between the lines that a note describes, so a value can occasionally be off by several times what they show, above all where many bands cross near an edge, as in a supercell."}, "notes": ["Each mass is that of one parabolic band with as many holes and the same conductivity or Seebeck coefficient.", "The values without an axis are for grains of all orientations side by side.", "While one sign of carrier conducts, the coefficient depends on how the relaxation time changes with energy, and not on its length. The second set of values has scattering in proportion to the density of states, which in doped crystals missed measurements by more, nearly always falling short, and sometimes had the wrong sign.", "Doping only moves the Fermi level in the static crystal's bands, which is crude at 10²¹ per cm³. Phonon drag and polarons are left out, and whether the crystal can be so doped or so heated isn't calculated.", "The remaining notes are on the crystal's structure and ground state.", "The gap in r²SCAN is typically 20 to 30% too narrow, by our tests."], "caution": "Some of these results are doubtful; see the notes after them.", "structure": {"cell": {"a": 5.124, "c": 8.9}, "sites": [["K", "2a", 0, 0, 0], ["Cd", "2d", "1/3", "2/3", 0.25], ["C", "2f", "2/3", "1/3", 0.25], ["O", "6k", 0.3858, 0.1308, 0.25], ["F", "2c", "1/3", "2/3", 0]], "relaxed_in": "r²SCAN", "starting_structure": "a measured one from the Crystallography Open Database"}, "values": {"net_doping_per_cm3": [1e+18, 1e+19, 1e+20, 1e+21], "seebeck_coefficient_microvolt_per_K": {"300 K": [836, 637, 439, 238], "600 K": [864, 665, 466, 266], "900 K": [873, 675, 476, 276]}, "seebeck_coefficient_with_scattering_by_density_of_states_microvolt_per_K": {"300 K": [856, 658, 459, 262], "600 K": [929, 730, 532, 334], "900 K": [948, 749, 551, 351]}, "seebeck_coefficient_by_axis_microvolt_per_K": {"a": {"300 K": [849, 650, 451, 249], "600 K": [870, 671, 473, 272], "900 K": [878, 679, 481, 280]}, "c": {"300 K": [820, 621, 422, 223], "600 K": [854, 655, 457, 256], "900 K": [866, 668, 469, 268]}}, "conductivity_over_relaxation_time_1e18_per_ohm_m_s": {"300 K": [0.0043, 0.043, 0.43, 4.2], "600 K": [0.0033, 0.033, 0.33, 3.2], "900 K": [0.0027, 0.027, 0.27, 2.6]}, "conductivity_over_relaxation_time_by_axis_1e18_per_ohm_m_s": {"a": {"300 K": [0.0036, 0.036, 0.36, 3.6], "600 K": [0.003, 0.03, 0.3, 2.9], "900 K": [0.0025, 0.025, 0.25, 2.5]}, "c": {"300 K": [0.0056, 0.056, 0.56, 5.3], "600 K": [0.0039, 0.039, 0.39, 3.7], "900 K": [0.0031, 0.031, 0.31, 3.0]}}, "fermi_level_below_the_valence_band_top_eV": {"300 K": [-0.21, -0.15, -0.09, -0.02], "600 K": [-0.45, -0.33, -0.21, -0.08], "900 K": [-0.69, -0.51, -0.34, -0.15]}, "conductivity_mass_in_electron_masses": {"300 K": [6.6, 6.6, 6.6, 6.7], "600 K": [8.6, 8.6, 8.6, 8.8], "900 K": [10, 10, 10, 11]}, "seebeck_mass_in_electron_masses": {"300 K": [14, 14, 14, 13], "600 K": [8.8, 8.8, 8.7, 8.3], "900 K": [6.3, 6.3, 6.3, 6.0]}, "highest_power_factor_over_relaxation_time_1e10_W_per_m_K2_s": {"300 K": 24, "600 K": 23, "900 K": 20}, "doping_at_that_power_factor_per_cm3": {"300 K": 1e+21, "600 K": 1e+21, "900 K": 1e+21}, "seebeck_coefficient_at_that_power_factor_microvolt_per_K": {"300 K": 238, "600 K": 266, "900 K": 276}, "gap_of_these_bands_eV": 3.7}, "ground_state": {"method": "r²SCAN", "program": "dft", "energy_above_hull_meV_per_atom": 0, "magnetic_order": "none"}, "notes_on_the_results": {"notes": ["The holes are so heavy that they may hop rather than move in bands, which the calculation assumes.", "The bands have a gap of 3.70 eV, against a gap of 3.70 eV without spin–orbit coupling.", "Within 0.3 eV of their top, the valence bands have maxima at M (one valley) and at L (3 valleys, 0.01 eV lower). Valleys with a barrier of under 15 meV between them count as one. Where two bands cross, the interpolation can make the crossing look like a valley.", "The sums count the calculated bands' states within 1.2 eV of the band edges, with BoltzTraP2's limit on the Fermi function's argument (fd._FD_XMAX) set to 60. For the second set, our script finds the mean squared velocity at each energy in bins of 0.005 meV, on up to eight randomly shifted k-meshes.", "BoltzTraP2 interpolated the bands from 176 k-points that symmetry leaves distinct, and misses further points near the edges by about 1 meV. The crystal's lattice planes lie up to 8.9 Å apart, so each k-point near a band edge was put on a line of 20 across the zone, at right angles to those planes. As a check, the sums were repeated with lines of half as many, and with a Fourier series that is smoother from one line to the next, each time with other random shifts. That changes the given tables of Seebeck coefficients and conductivities by 2% or less, with a coefficient's size taken as at least 86 μV/K and at most 500.", "The highest power factor is sought among the dopings of 10¹⁷ to 10²¹ per cm³ that give the coefficient the carriers' own sign, and leave the Fermi level within 0.5 eV of the gap. At 300, 600 and 900 K it is still rising at one of those limits.", "The remaining notes are on the crystal's structure and ground state.", "Learned potentials relaxed some other structures of this formula and put them higher, and DFT didn't calculate them, so one may still be lower."]}, "run_times": {"this_property": ["r²SCAN+SOC single point with band energies, 2 runs (14 atoms, 75 k-points): 13 s (bands at 30 k-points) and 22 s (bands at 54 k-points) on 16 vCPUs (AMD EPYC).", "r²SCAN+SOC single point with band energies (14 atoms, 75 k-points, bands at 134 k-points): 5.5 min on 4 vCPUs (Intel Xeon).", "BoltzTraP2, band interpolation and Boltzmann transport, 3 runs (14 atoms, 10 bands): from 11 s (96 irreducible k-points) to 21 s (176 irreducible k-points) on 4 vCPUs (AMD EPYC), summing to 47 s.", "BoltzTraP2, band interpolation and search for valleys (14 atoms, 10 bands, 48 irreducible k-points): 2 s on 4 vCPUs (AMD EPYC).", "Together these used 35 vCPU-minutes."]}}